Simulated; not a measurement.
{"formula": "Li6NI2Br", "space_group": "I4/m", "property": "relaxed structure and formation energy", "method": {"name": "r²SCAN", "program": "dft", "known_error": "On compounds other than oxides and halides in our tests, it missed measured formation enthalpies by 0.06 eV per atom and volumes by 1.6% on average. Its competing phases and elements may have used any of our builds. Put on one zero, their energies agreed within 0.13 meV per atom in nine of ten, but about one magnetic run in fifty ended in another state."}, "notes": ["The values with spin–orbit coupling rest on a further run, with no atom moved. All the others leave it out.", "The hull is built from a list of measured and predicted phases of these elements, in the same method. Most of those were relaxed by a learned potential and then loosely by DFT, which in a few left the potential's cell as it was.", "A label such as Li1 counts that element's sites, in the structure's order.", "The formation energy is relative to bcc Li, N₂ molecules, solid I₂ and solid Br₂.", "Our list of phases has no other structure of this formula, so none was compared.", "The gap in r²SCAN is typically 20 to 30% too narrow, by our tests."], "caution": "Some of these results are doubtful; see the notes after them.", "structure": {"cell": {"a": 6.525, "c": 9.29}, "sites": [["Li", "4e", 0, 0, 0.2071], ["Li", "8h", 0.147, 0.2558, 0], ["N", "2a", 0, 0, 0], ["I", "4d", 0, 0.5, 0.25], ["Br", "2b", 0, 0, 0.5]], "relaxed_in": "r²SCAN", "before_relaxation": {"source": "a calculated one, made by putting other elements into a structure from the Materials Project or the Crystallography Open Database and relaxing it with the learned potential PET-OMat", "space_group": "C2/m", "cell": {"a": 9.242, "b": 9.378, "c": 6.559, "beta": 134.74}, "sites": [["Li", "4g", 0, 0.2066, 0], ["Li", "4i", 0.1502, 0, 0.895], ["Li", "4i", 0.2532, 0, 0.4024], ["N", "2a", 0, 0, 0], ["I", "4h", 0, 0.2499, 0.5], ["Br", "2b", 0, 0.5, 0]]}}, "values": {"formation_energy_eV_per_atom": -1.091, "energy_above_hull_meV_per_atom": 10, "cohesive_energy_eV_per_atom": 2.9, "band_gap_eV": 3.07, "gap_is_direct": false, "least_direct_gap_eV": 3.18, "density_g_per_cm3": 3.27, "volume_Å3_per_atom": 19.78, "magnetic_order": "none", "formation_energy_with_spin_orbit_eV_per_atom": -1.085, "band_gap_with_spin_orbit_eV": 3.06, "least_direct_gap_with_spin_orbit_eV": 3.14, "dimensions_of_bonding": 3, "is_polar": false, "nearest_neighbours_Å": {"Li–N": 1.92, "Li–Br": 2.72, "Li–I": 2.98}, "neighbours": {"Li1": "1 N at 1.92 Å, 1 Br at 2.72 Å, 4 Li at 2.72 Å and 4 I at 3.29 Å [LiNBrI₄ octahedron, uneven bonds, angles 83 to 97°]", "Li2": "1 N at 1.93 Å, 4 Li at 2.72 Å, 1 Br at 2.80 Å and 2 I at 2.98 Å", "N": "6 Li (2 at 1.92 and 4 at 1.93 Å)", "I": "8 Li (4 at 2.98 and 4 at 3.29 Å)", "Br": "6 Li (2 at 2.72 and 4 at 2.80 Å)"}, "lowest_mixture_of_other_formulas": [{"formula": "Li5NBr2", "space_group": "Immm", "share_of_atoms": 0.4, "formation_energy_eV_per_atom": -1.119, "structure_is_from": "the Materials Project"}, {"formula": "Li5NI2", "space_group": "Immm", "share_of_atoms": 0.4, "formation_energy_eV_per_atom": -0.941, "structure_is_by_analogy": true}, {"formula": "LiI", "space_group": "P6_3mc", "share_of_atoms": 0.2, "formation_energy_eV_per_atom": -1.39, "structure_is_from": "the Materials Project"}], "energy_above_that_mixture_meV_per_atom": 10}, "notes_on_the_results": {"notes": ["DFT reaches this structure both by itself and after a learned potential has taken the relaxation's first steps. No distortion of lower symmetry was looked for, except any that an order of spins or orbitals brings, so the crystal may be unstable against one.", "The crystal's relaxation began in space group C2/m with 10 atoms in the primitive cell, and ended within 0.03 Å of the higher symmetry of space group I4/m.", "Through its 1 N, 4 I and 1 Br, Li1 shares edges with 12 Li, and corners with 14 Li (Li–N/I/Br–Li 114 to 180°). Through its 1 N, 2 I and 1 Br, Li2 shares edges with 5 Li, and corners with 14 Li (Li–N/Br/I–Li 90 to 180°).", "The competing phase LiI in space group P6_3mc has its ions in tetrahedra, and isn't the usual form, which is rock salt.", "No moments survive from a start with parallel spins.", "The band gap is indirect, from the zone-boundary point k = (0.5, 0.5, 0) to Γ. The least direct gap lies at Γ. Here k is in the reciprocal axes of the conventional cell."]}, "run_times": {"relaxation_and_ground_state": ["r²SCAN single point, 3 runs (10 atoms): from 5 s (3×3×3 k-mesh) to 14 s (48 k-points, spin-polarised) on 4 vCPUs (Intel Xeon), summing to 30 s.", "r²SCAN relaxation, 2 runs (10 atoms): 10 s (3×3×3 k-mesh, 4 steps) and 13 s (48 k-points, 6 steps) on 4 vCPUs (Intel Xeon).", "r²SCAN relaxation (10 atoms, 192 k-points, 2 steps): 6 s on 16 vCPUs (Intel Xeon).", "r²SCAN single point with band energies (10 atoms, 48 k-points, bands at 120 k-points): 4 s on 16 vCPUs (AMD EPYC).", "r²SCAN single point with band energies (10 atoms, 48 k-points, bands at 15 k-points): 10 s on 4 vCPUs (Intel Xeon).", "r²SCAN+SOC single point with band energies (10 atoms, 3×3×3 k-mesh, bands at 7 k-points): 12 s on 4 vCPUs (Intel Xeon).", "Together these used 7.7 vCPU-minutes."]}}